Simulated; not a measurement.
{"formula": "BaPbO3", "space_group": "Imma", "property": "relaxed structure and formation energy", "method": {"name": "r²SCAN", "program": "dft", "known_error": "On oxides and halides in our tests, it missed measured formation enthalpies by 0.07 eV per atom and volumes by 1% on average. Its competing phases and elements may have used any of our builds. Put on one zero, their energies agreed within 0.13 meV per atom in nine of ten, but about one magnetic run in fifty ended in another state."}, "notes": ["The values with spin–orbit coupling rest on a further run, with no atom moved. All the others leave it out. In our tests on four compounds of Pb, formation energies lay 0.12 eV per atom below measured enthalpies on average without the coupling, and 0.03 below with it.", "The hull is built from a list of measured and predicted phases of these elements, in the same method. Most of those were relaxed by a learned potential and then loosely by DFT, which in a few left the potential's cell as it was.", "Without spin–orbit coupling, which lowers free atoms of Tl, Pb, Bi and Po, the cohesive energy is too high.", "A label such as O1 counts that element's sites, in the structure's order.", "The formation energy is relative to bcc Ba, fcc Pb and O₂ molecules."], "caution": "Some of these results are doubtful; see the notes after them.", "structure": {"cell": {"a": 6.047, "b": 8.537, "c": 6.118}, "sites": [["Ba", "4e", 0, 0.25, 0.4953], ["Pb", "4a", 0, 0, 0], ["O", "4e", 0, 0.25, 0.9352], ["O", "8g", 0.25, 0.036, 0.25]], "relaxed_in": "r²SCAN", "before_relaxation": {"source": "a measured one from the Crystallography Open Database", "space_group": "Imma", "cell": {"a": 6.007, "b": 8.476, "c": 6.063}, "sites": [["Ba", "4e", 0, 0.25, 0.4967], ["Pb", "4a", 0, 0, 0], ["O", "4e", 0, 0.25, 0.9453], ["O", "8g", 0.25, 0.0313, 0.25]]}}, "values": {"formation_energy_eV_per_atom": -1.915, "energy_above_hull_meV_per_atom": 0, "cohesive_energy_eV_per_atom": 4.59, "band_gap_eV": 0.29, "gap_is_direct": true, "least_direct_gap_eV": 0.29, "density_g_per_cm3": 8.26, "volume_Å3_per_atom": 15.79, "magnetic_order": "none", "formation_energy_with_spin_orbit_eV_per_atom": -1.864, "band_gap_with_spin_orbit_eV": 0.27, "least_direct_gap_with_spin_orbit_eV": 0.27, "dimensions_of_bonding": 3, "is_polar": false, "nearest_neighbours_Å": {"Pb–O": 2.17, "Ba–O": 2.69}, "neighbours": {"Ba": "11 O at 2.69 to 3.27 Å [1 more O at 3.43 Å]", "Pb": "6 O at 2.17 Å [PbO₆ octahedron]", "O1": "2 Pb at 2.17 Å (159° apart) and 3 Ba (1 at 2.69 and 2 at 3.05 Å)", "O2": "2 Pb at 2.17 Å (164° apart) and 4 Ba (2 at 2.81 and 2 at 3.27 Å)"}, "shortest_distances_of_other_pairs_Å": {"Ba–Pb": 3.7}, "lowest_mixture_of_other_formulas": [{"formula": "Ba2Pb3O8", "space_group": "C2/m", "share_of_atoms": 0.52, "formation_energy_eV_per_atom": -1.693, "structure_is_from": "Alexandria"}, {"formula": "Ba3Pb2O7", "space_group": "Cmcm", "share_of_atoms": 0.48, "formation_energy_eV_per_atom": -2.093, "structure_is_by_analogy": true}], "energy_above_that_mixture_meV_per_atom": -30}, "measured": ["Measured at 4 K: a = 6.007 Å, b = 8.476 Å and c = 6.063 Å (Thornton and Jacobson, Materials Research Bulletin 11, 837, 1976; COD 1528128). The relaxed volume is 2.3% larger. In the measured cell, the relaxed fractional coordinates put every atom within 0.07 Å of its measured place.", "Measured on BaPbO3 (perovskite type): density 8.352 g/cm³ (X-ray cell volume).", "Measured on BaPbO3 (perovskite, Pm-3m): density 8.3 g/cm³.", "Measured: volume 15.44 Å³/atom (diffraction)."], "notes_on_the_results": {"notes": ["A learned potential took the relaxation's first steps, and DFT finished it. Its relaxation looked for no distortion of lower symmetry, except any that an order of spins or orbitals brings. A separate calculation of its harmonic phonons, in the same method, gave an imaginary mode. That may mean that the crystal would distort at 0 K. These values are for the structure as given.", "With a gap as narrow as this crystal's, r²SCAN can put the wrong valley lowest, as it does in Ge.", "Through its 11 O, Ba shares faces with 4 Ba and 6 Pb, edges with 2 Ba and 2 Pb, and corners with 10 Ba. Through its 6 O, Pb shares faces with 6 Ba, edges with 2 Ba, and corners with 6 Pb (Pb–O–Pb 159 to 164°).", "Another structure of this formula, one from the Materials Project in space group I4/mcm, lies 1 meV per atom above the crystal, which counts as a tie, and has nearly the same volume.", "The relaxed crystal is itself among the listed phases, one from the Materials Project, and the Materials Project or the COD lists a sample in its space group.", "No moments survive from a start with parallel spins.", "The band gap is direct, at Γ.", "Spin–orbit coupling changes the gap by at most a third, and on average narrows the direct gaps by under a third of the least one, so the bands are taken not to be inverted by it.", "In r²SCAN, a gap as narrow as this crystal's is often half the real one, or less."]}, "run_times": {"relaxation_and_ground_state": ["r²SCAN single point, 5 runs (10 atoms): from 4 s (4×4×4 k-mesh) to 13 s (6×6×6 k-mesh) on 4 vCPUs (Intel Xeon), summing to 42 s.", "r²SCAN relaxation (10 atoms, 5×5×5 k-mesh, 5 steps): 19 s on 4 vCPUs (Intel Xeon Platinum 8488C).", "r²SCAN single point with band energies (10 atoms, 5×5×5 k-mesh, bands at 153 k-points): 10 s on 16 vCPUs (Intel Xeon).", "r²SCAN single point with band energies (10 atoms, 5×5×5 k-mesh, bands at 4 k-points): 11 s on 4 vCPUs (Intel Xeon Platinum 8375C).", "r²SCAN+SOC single point with band energies, 2 runs (10 atoms, 4×4×4 k-mesh): 10 s (with a search for the band edges over many further k-points) and 14 s (bands at 11 k-points) on 4 vCPUs (Intel Xeon).", "Together these used 9.1 vCPU-minutes."]}}